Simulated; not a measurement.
{"formula": "Mg8AgIn2", "space_group": "P4/mmm", "property": "Bader charges", "method": {"name": "r²SCAN, with Bader's analysis of the density", "program": "our DFT code", "known_error": "In our tests on over 100 crystals, our DFT code's and VASP's mean charges of an element differed by 0.01 e in the median, and by about 0.3 e at most, in perchlorates, where our DFT code's match a calculation with all the electrons."}, "notes": ["Sites are numbered by element in the order of the structure's list, and are given only where an element's atoms differ by 0.05 e or more.", "A Bader charge is not an oxidation state: in a salt it's usually smaller, and in an alloy it also counts how the atoms share the space.", "Our own script averages the atoms' charges, and gives any maximum of the density on a bond between two like atoms of a non-metal or metalloid to those atoms.", "Electrons between the atoms, as in an electride, count as an atom's unless the density has a maximum there."], "values": {"mean_charges_e": {"Mg": 1.12, "Ag": -2.89, "In": -3.05}, "charges_of_unlike_sites_e": {"Mg1": 1.03, "Mg2": 0.75, "Mg3": 1.36}, "mean_basin_volumes_Å3": {"Mg": 11.5, "Ag": 47.1, "In": 53.4}}, "structure": {"cell": {"a": 4.581, "c": 11.716}, "sites": [["Mg", "2e", 0, 0.5, 0.5], ["Mg", "2g", 0, 0, 0.3188], ["Mg", "4i", 0, 0.5, 0.1343], ["Ag", "1c", 0.5, 0.5, 0], ["In", "2h", 0.5, 0.5, 0.3155]], "relaxed_in": "r²SCAN", "starting_structure": "a calculated one from the Alexandria database"}, "ground_state": {"method": "r²SCAN", "program": "our DFT code", "energy_above_hull_meV_per_atom": 47, "magnetic_order": "none"}, "run_times": {"this_property": ["Our DFT code, r²SCAN single point with Bader charges (11 atoms, 384 k-points): 26 s on 4 vCPUs (AMD EPYC)."]}}